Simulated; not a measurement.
{"formula": "Sr2BiAlS5", "space_group": "Cmc2_1", "property": "lattice thermal conductivity", "of": {"temperature_K": 300}, "method": {"name": "the phonons' Boltzmann equation with three-phonon, four-phonon and isotope scattering, and wave-like tunnelling between branches, on forces from r²SCAN", "program": "The DFT code, phono3py 4.13 and FourPhonon 1.3, with our own scripts for the force constants", "known_error": "In our test of r²SCAN near 300 K on 44 crystals that are bonded in three dimensions, it lay typically 13% above single crystals' measured values and 50% above polycrystals', and one in ten was off by a factor of 2."}, "notes": ["The crystal is taken as perfectly ordered, and any mixing of its elements on one kind of site, as in a solid solution, would usually lower the conductivity, and greatly if their masses differ widely.", "The conductivity is a mean over directions, for the perfect lattice as it is at 0 K, whether or not that survives to this temperature.", "The force constants were fitted to the forces in 78 randomly displaced supercells, with Born charges found by perturbation theory with r²SCAN.", "The strongest bonds set the cubic forces' share, which says little of a loosely held atom.", "The carriers' medians are weighted by the heat that each mode carries, and that of the free path needn't be the product of the other two. These medians follow whichever modes still carry the heat, so more scattering can raise them.", "The carriers' speed along a direction is only its part that way, and the figures that name no direction are of the mean.", "Branches are counted from the lowest at each wavevector.", "The phonons' mesh has 390 wavevectors, and a listed mode's share of the heat is that of all its equivalent wavevectors together. The modes nearest Γ also stand for the longer waves that the mesh misses, so their shares, and those of the lowest frequencies, depend on the mesh.", "Tunnelling between branches is in the conductivity, and is left out of the shares of the heat and of the medians.", "An element's sites are numbered in the order in which the structure lists them.", "Wavevectors q are in the reciprocal axes of the conventional cell.", "The vibrations are calculated without spin–orbit coupling, which can shift them with such heavy atoms.", "The remaining notes are on the crystal's structure and ground state.", "Without spin–orbit coupling, the gap in r²SCAN of a compound of Pb, Bi or Po can be far wider than the real one, as it is in PbTe and Bi₂Te₃.", "With spin–orbit coupling a gap in r²SCAN is usually too narrow, so it needn't be nearer the real one than the gap without."], "structure": {"cell": {"a": 3.971, "b": 17.741, "c": 12.581}, "sites": [["Sr", "4a", 0, 0.1115, 0], ["Sr", "4a", 0, 0.1262, 0.3504], ["Bi", "4a", 0, 0.2032, 0.646], ["Al", "4a", 0, 0.4505, 0.263], ["S", "4a", 0, 0.0245, 0.6716], ["S", "4a", 0, 0.2867, 0.9951], ["S", "4a", 0, 0.3271, 0.31], ["S", "4a", 0, 0.3484, 0.6729], ["S", "4a", 0, 0.4919, 0.9184]], "relaxed_in": "r²SCAN", "starting_structure": "a calculated one from the Alexandria database"}, "values": {"conductivity_W_per_m_K": 1.5, "conductivity_by_axis_W_per_m_K": {"a": 2.5, "b": 0.9, "c": 0.94}, "isotopically_pure_conductivity_W_per_m_K": 1.5, "conductivity_in_100_nm_grains_W_per_m_K": 1.2, "conductivity_by_axis_within_one_100_nm_grain_W_per_m_K": {"a": 2.2, "b": 0.64, "c": 0.72}, "frequency_below_which_heat_is_carried_in_100_nm_grains_cm-1": {"50%": 50, "90%": 285}, "percent_of_heat_by_the_lowest_three_branches_in_100_nm_grains": 47, "lattice_thermal_diffusivity_mm2_per_s": 0.94, "isochoric_heat_capacity_MJ_per_m3_K": 1.55, "heat_carriers": {"median_free_path_nm": 15, "median_speed_km_per_s": 1.9, "median_lifetime_ps": 7.9, "percent_of_heat_capacity_that_carries_half_the_heat": 1.1}, "heat_carriers_along_the_best_direction": {"median_speed_km_per_s": 1.5, "median_lifetime_ps": 5.1, "percent_of_heat_capacity_that_carries_half_the_heat": 2.2}, "heat_carriers_along_the_worst_direction": {"median_speed_km_per_s": 1.7, "median_lifetime_ps": 18, "percent_of_heat_capacity_that_carries_half_the_heat": 0.12}, "frequency_below_which_heat_is_carried_cm-1": {"50%": 39, "90%": 209}, "percent_of_heat_by_frequency_cm-1": {"0 to 50": 60, "50 to 100": 17, "100 to 150": 9, "150 to 200": 3, "200 to 250": 2, "250 to 300": 1, "300 to 350": 2, "350 to 400": 3, "over 400": 3}, "percent_of_heat_by_branch": {"1": 20, "2": 21, "3": 16, "4": 4, "5": 3, "6": 2, "7 to 54": 32}, "modes_that_carry_the_most_heat": [{"branch": 2, "at": "q = (1/13, 1/3, 1/5)", "equivalent_wavevectors": 8, "frequency_cm-1": 25, "speed_km_per_s": 2.3, "lifetime_ps": 28, "percent_of_heat": 3.2}, {"branch": 1, "at": "q = (1/13, 0, 0)", "equivalent_wavevectors": 2, "frequency_cm-1": 17, "speed_km_per_s": 2.5, "lifetime_ps": 58, "percent_of_heat": 3.0}, {"branch": 1, "at": "q = (1/13, 0, 1/5)", "equivalent_wavevectors": 4, "frequency_cm-1": 20, "speed_km_per_s": 2.3, "lifetime_ps": 42, "percent_of_heat": 2.8}, {"branch": 2, "at": "q = (0, 1/3, 0)", "equivalent_wavevectors": 2, "frequency_cm-1": 16, "speed_km_per_s": 2.5, "lifetime_ps": 60, "percent_of_heat": 2.8}, {"branch": 3, "at": "q = (0, 1/3, 0)", "equivalent_wavevectors": 2, "frequency_cm-1": 24, "speed_km_per_s": 3.6, "lifetime_ps": 27, "percent_of_heat": 2.7}, {"branch": 3, "at": "q = (0, 0, 1/5)", "equivalent_wavevectors": 2, "frequency_cm-1": 20, "speed_km_per_s": 3.7, "lifetime_ps": 32, "percent_of_heat": 2.5}, {"branch": 3, "at": "q = (1/13, 0, 0)", "equivalent_wavevectors": 2, "frequency_cm-1": 32, "speed_km_per_s": 4.6, "lifetime_ps": 12, "percent_of_heat": 2.1}, {"branch": 2, "at": "q = (1/13, 0, 1/5)", "equivalent_wavevectors": 4, "frequency_cm-1": 20, "speed_km_per_s": 2.3, "lifetime_ps": 31, "percent_of_heat": 2.0}], "heat_capacity_weighted_anharmonic_linewidth_percent_of_frequency": 2.9, "cubic_forces_at_classical_thermal_displacements_percent_of_harmonic": 19, "four_phonon_percent_of_heat_carrying_phonons_scattering": 12, "tunnelling_percent_of_conductivity": 13}, "ground_state": {"method": "r²SCAN", "program": "dft", "energy_above_hull_meV_per_atom": 12, "magnetic_order": "none"}, "notes_on_the_results": {"notes": ["The conductivity would be 15% higher without four-phonon scattering, and 2% lower in the relaxation-time approximation.", "Our own correction for the longest sound waves, which phono3py's mesh samples poorly, gives 12% of the conductivity.", "The grains' walls are taken to scatter every phonon. The conductivity in grains includes 0.19 W/(m K) of tunnelling, which was calculated again with the walls' scattering added to the modes' widths. The values by axis within one grain include tunnelling.", "Tunnelling isn't calculated again for the mean values without four-phonon scattering and with one isotope of each element, but is held at 0.19 W/(m K).", "By the fitted force constants, the lowest optical mode at Γ is 38 cm⁻¹, with 48% of its kinetic energy on Bi and 41% on S (23% on S1); and the lowest mode of the waves that double the cell, at q = (0, 0, 1/2), is 28 cm⁻¹, moving the atoms mostly along b, with 42% of its kinetic energy on Bi, 28% on S and 26% on Sr (14% on Sr2 and 12% on Sr1). Under 40 cm⁻¹ the fit can be off by tens of cm⁻¹, and can hide a weak instability. A mode can be low because its atoms are heavy, so these shares needn't show which atom is held most loosely.", "A separate calculation of its harmonic spectrum, by frozen waves, found no imaginary mode at its own wavevectors."]}, "run_times": {"this_property": ["Drawing of randomly displaced supercells: 2 s on 4 vCPUs (AMD EPYC).", "r²SCAN single point, 82 runs: from 10 s (72 atoms, 4 k-points) to 44 s (90 atoms, 12 k-points) on 16 vCPUs, summing to 26 min.", "r²SCAN DFPT permittivity and Born charges with their ground state (18 atoms, 40 k-points, further k-points of its own for the field's response): 39 s on 16 vCPUs (AMD EPYC).", "phono3py and FourPhonon, phonon Boltzmann transport with three-phonon scattering and randomly sampled four-phonon processes, after a fit of force constants to given forces (18 atoms, 390 three-phonon q-points): 3.4 min on 16 vCPUs (AMD EPYC).", "Together these used 7.9 vCPU-hours."]}}